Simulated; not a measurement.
{"film": "amorphous SrTiO₃", "guest": "Zr", "method": "Plane-wave PAW DFT in our DFT code, at Γ, in fixed periodic cells with one added atom of the guest. Many starts were proposed by a learned potential, and r²SCAN found every structure here, with a cutoff of 330 eV, coarse grids and a held total spin. Energies are single points at those structures, with a free spin and the program's search for lower electronic states, in r²SCAN, r²SCAN+rVV10 and PBEsol at 570 eV, and in HSE06 and DD-PBE0 at 510 eV. (The cutoffs are smooth, and the program's warnings quote their upper ends, 10% higher.) Another method may prefer another site, spin or path than r²SCAN's. DD-PBE0 is PBE0 with 1/ε∞ of exact exchange, here 0.26. A full shell with a wide gap was tested for a magnetic state only in r²SCAN. There is no spin–orbit coupling, and no thermal or zero-point term. A cell's highest filled and lowest empty Kohn–Sham levels are given where they lie at the guest, shifted for its images, which can put them outside the gap.", "cells": "The film is modelled by 6 periodic cells, with no surface, which were chosen from 8 for a low energy and a wide gap. First the learned potential PET-MAD-S 1.6 quenched them from the melt at a median rate of about 60 K/ps, with springs to keep hot anions from pairing. r²SCAN, in an earlier build of our DFT code, then aged each by keeping whichever of over 100 local disturbances lowered it, and r²SCAN+rVV10 relaxed it to zero stress. This record uses 2 of them.", "check_against_measurements": "We found no measured energy of solution or charge level to check these against. Ten ions' bonds in silica, two silicate glasses and As₂Se₃ were a mean of 3.7% from those in X-ray absorption, and mostly too long, which missed our mark of 3%. The measured ions have compensating charges nearby, which these lack, and six are in a glass of another composition.", "known_errors": "Cells scatter by a median 0.14 eV, and in 10 trials another seed's first search moved the stablest energy by a mean of 0.15 eV (each about 6% of a typical one), and at worst by 0.65 eV. In cells four times as large, 9 energies at charge +1 moved by a mean of 0.02 eV (about 1%), 16 at +2 by 0.10 eV (2%), and 10 at higher charges by 0.25 eV (5%), and at worst by 0.53 eV. About a tenth of charged sites have a potential that is centred away from the guest, and can be further off. VASP's r²SCAN, at the same structures, differed from 21 energies of solution by a mean of 0.04 eV (1.5%). A search twice as hard found a site over 0.1 eV lower for 16 of 81 charges, and ended that much higher for 3. Real films have rarer and deeper sites, and other defects, than a few small cells do, and their density may differ.", "film_alone": {"atoms_in_a_cell": {"O": 63, "Sr": 21, "Ti": 21}, "density_g_per_cm3": 4.22, "r²SCAN_permittivity_at_Γ_as_a_median_of_three_cells": {"static": 15.32, "optical": 3.8}, "gap_at_Γ_eV": {"r²SCAN": 3.57, "r²SCAN+rVV10": 3.56, "PBEsol": 3.17, "HSE06": 4.8, "DD-PBE0": 5.67}}, "definitions": "An energy of solution is that of moving one atom from its own crystal (hcp Zr, relaxed in each semilocal method on a dense mesh), or from the vacuum, to the lowest site found in a cell. Any electrons go to or from the middle of that method's gap. A real contact sets another Fermi level, and each eV higher adds the charge × 1 eV, so a negative energy needn't mean that the metal dissolves. A charge is the whole cell's, and needn't be the guest's oxidation state. Its images are corrected by Kumagai and Oba's scheme. Charges from 0 to +4 were tried. A learned potential relaxed over 100 starts in a cell, in its voids and its bonds, and at each charge r²SCAN relaxed the lowest few and some others. In cell 1 r²SCAN also started from low sites found there for Ru, Mo and Hf. In cell 2 r²SCAN also started from low sites found there for Pt, Sb and Pb. The guest replaces no atom, so a slow reaction with the film could end lower. A charge has values only if r²SCAN leaves no loose electron, hole or spin in the film in at least half of the cells, though the film's own bonds may take up or give a pair of electrons. A level under 0 or over the gap lies in a band. Two of the film's atoms count as bonded up to 0.33 Å over their covalent radii's sum, unless both are Si, Ge, B or P and they share two or more N, O or C neighbours. A bond is listed as broken or made only if their distance also changes by over 0.5 Å, and a metal's contacts with metals, Si or Ge aren't listed.", "stablest_charge_at_mid-gap": {"r²SCAN": "+4", "r²SCAN+rVV10": "+4", "PBEsol": "+4", "HSE06": "+4", "DD-PBE0": "+4"}, "its_mean_energy_of_solution_eV": {"from_its_crystal": {"r²SCAN": -6.71, "r²SCAN+rVV10": -6.84, "PBEsol": -6.0}, "from_the_free_atom": {"r²SCAN": -12.38, "r²SCAN+rVV10": -12.8, "PBEsol": -12.79, "HSE06": -12.83, "DD-PBE0": -12.93}}, "references'_moments_μB": {"the_free_atom": 4.0}, "methods_agree_on": {"the_sign_from_its_crystal": true, "the_sign_from_the_free_atom": true}, "by_charge": {"+4": {"mean_from_its_crystal_eV": {"r²SCAN": -6.71, "r²SCAN+rVV10": -6.84, "PBEsol": -6.0}, "mean_from_the_free_atom_eV": {"r²SCAN": -12.38, "r²SCAN+rVV10": -12.8, "PBEsol": -12.79, "HSE06": -12.83, "DD-PBE0": -12.93}, "r²SCAN_lowest_sites": {"cell 1": {"from_its_crystal_eV": -6.79, "charge_correction_in_that_eV": 1.13, "film's_bonds_changed": {"broken": {"Sr–O": 45, "Ti–O": 13}, "made": {"Sr–O": 39, "Ti–O": 15}}, "neighbours_Å": "O 1.95, O 2.06, O 2.06, O 2.13, O 2.21, O 2.34", "guest's_Bader_charge_e": 2.6, "cell's_moment_μB": 0, "atoms_within_3.6_Å_of_the_guest_xyz": "O 0.13 1.84 0.64; O -1.27 0.17 -1.62; O -1.34 -0.75 1.38; O 1.74 -0.58 1.08; O 1.48 -0.10 -1.65; O 0.09 -2.27 -0.53; Ti 1.55 -2.06 -1.52; Ti -1.10 -0.01 3.13; Sr -1.04 2.99 -1.21; Sr 2.14 1.45 2.23; Sr -2.41 -2.15 -1.34"}, "cell 2": {"from_its_crystal_eV": -6.63, "charge_correction_in_that_eV": 1.29, "film's_bonds_changed": {"broken": {"Ti–O": 24, "Sr–O": 61}, "made": {"Sr–O": 56, "Ti–O": 18}}, "neighbours_Å": "O 2.07, O 2.10, O 2.11, O 2.12, O 2.16, O 2.17", "guest's_Bader_charge_e": 2.67, "cell's_moment_μB": 0, "atoms_within_3.6_Å_of_the_guest_xyz": "O -0.59 -1.97 -0.24; O -1.81 0.50 0.94; O 0.79 -0.60 -1.86; O 0.58 1.37 1.51; O 1.61 -0.90 1.12; O -0.30 1.71 -1.31; Ti 0.35 -2.43 -1.90; Ti 1.79 0.28 2.74; Ti -1.02 2.04 2.42; O -3.19 0.47 -1.36"}}}}, "charges_with_no_value": {"0": "In r²SCAN an electron lies in the film, away from the guest, in most or all of the cells.", "+1": "In r²SCAN an electron lies in the film, away from the guest, in most or all of the cells.", "+2": "In r²SCAN an electron lies in the film, away from the guest, in most or all of the cells.", "+3": "In r²SCAN an electron lies in the film, away from the guest, in most or all of the cells."}, "run_times": ["the guest's starting places, by geometry alone, 2 runs: 6 s each on 4 vCPUs (AMD EPYC 9755).", "relaxations with a learned potential, and not DFT, 20 runs (106 atoms): 6 to 45 s each on one shared H100.", "relaxations at each charge, in r²SCAN at the searches' cutoff, in our DFT code, 2 runs (106 atoms): 89 to 97 s each on one H100.", "relaxations at each charge, in r²SCAN at the searches' cutoff, in our DFT code, 4 runs (106 atoms): 3 to 334 s each on 4 vCPUs (AMD EPYC 9755).", "relaxations of the film with the guest taken out, in r²SCAN at the searches' cutoff, in our DFT code, 4 runs (105 atoms): 265 to 377 s each on 4 vCPUs (AMD EPYC 9755).", "single points in r²SCAN, with the search for lower states, in our DFT code, 4 runs (105 atoms): 102 to 211 s each on 8 vCPUs (AMD EPYC 9755).", "single points in r²SCAN, then r²SCAN+rVV10, then PBEsol, with the search for lower states, in our DFT code, 4 runs (105 to 106 atoms): 117 to 237 s each on 8 vCPUs (AMD EPYC, AMD EPYC 9755).", "single points in HSE06, then DD-PBE0, with the search for lower states, in our DFT code, 2 runs (105 atoms): 17 to 21 s each on one H200.", "single points in HSE06, then DD-PBE0, with the search for lower states, in our DFT code, 2 runs (106 atoms): 16 to 17 s each on one H100.", "the free atom in r²SCAN, in our DFT code (1 atoms): 1,480 s on 8 vCPUs (AMD EPYC 9755).", "the free atom in r²SCAN+rVV10, in our DFT code (1 atoms): 1,393 s on 8 vCPUs (AMD EPYC 9755).", "the free atom in PBEsol, in our DFT code (1 atoms): 1,204 s on 8 vCPUs (AMD EPYC 9755).", "the free atom in HSE06, in our DFT code (1 atoms): 2,988 s on 8 vCPUs (AMD EPYC 9755).", "the free atom in DD-PBE0, in our DFT code (1 atoms): 1,924 s on 8 vCPUs (AMD EPYC 9755).", "the guest's own crystal, relaxed in r²SCAN, in our DFT code (2 atoms): 22 s on 8 vCPUs (AMD EPYC 9755).", "the guest's own crystal, relaxed in r²SCAN+rVV10, in our DFT code (2 atoms): 23 s on 8 vCPUs (AMD EPYC 9755).", "the guest's own crystal, relaxed in PBEsol, in our DFT code (2 atoms): 19 s on 8 vCPUs (AMD EPYC 9755)."]}